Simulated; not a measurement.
{"formula": "C9H6BrNO", "space_group": "P2_1/c", "property": "band gap", "method": {"name": "HSE06, without phonons or spin–orbit coupling, but for the values that name the coupling", "program": "dft", "known_error": ""}, "notes": ["Coordinates of k are in the reciprocal axes of the conventional cell."], "structure": {"cell": {"a": 10.287, "b": 13.04, "c": 5.845, "beta": 95.95}, "sites": [["C", "4e", 0.0372, 0.1196, 0.4104], ["C", "4e", 0.0732, 0.1505, 0.6374], ["C", "4e", 0.099, 0.6229, 0.1817], ["C", "4e", 0.134, 0.0875, 0.2753], ["C", "4e", 0.2036, 0.1519, 0.7253], ["C", "4e", 0.2124, 0.641, 0.0855], ["C", "4e", 0.2647, 0.0882, 0.362], ["C", "4e", 0.2982, 0.1213, 0.5862], ["C", "4e", 0.3101, 0.6332, 0.2723], ["H", "4e", -0.0007, 0.1742, 0.7457], ["H", "4e", 0.107, 0.0605, 0.102], ["H", "4e", 0.2316, 0.1778, 0.8994], ["H", "4e", 0.2251, 0.6549, 0.9073], ["H", "4e", 0.3386, 0.0615, 0.2568], ["H", "4e", 0.4145, 0.6418, 0.2722], ["O", "4e", 0.1269, 0.6066, 0.4102], ["N", "4e", 0.2623, 0.6127, 0.4666], ["Br", "4e", 0.4758, 0.1234, 0.7111]], "relaxed_in": "r²SCAN+rVV10", "starting_structure": "a measured one from the Crystallography Open Database"}, "values": {"band_gap_eV": 3.95, "gap_type": "direct", "valence_top_at": "zone-boundary point k = (0.5, 0, 0)", "conduction_bottom_at": "zone-boundary point k = (0.5, 0, 0)", "least_direct_gap_eV": 3.95, "band_gap_with_spin_orbit_eV": 3.95}, "ground_state": {"method": "r²SCAN+rVV10", "program": "dft", "energy_above_hull_meV_per_atom": 389, "band_gap_eV": 3.24, "magnetic_order": "none"}, "notes_on_the_results": {"notes": ["Spin–orbit coupling doesn't change the gap in r²SCAN on this structure, and so is taken not to change HSE06's.", "The remaining notes are on the crystal's structure and ground state.", "Its volume ends 10% smaller and its cell's b ends 7% shorter than in the measured structure from which it began. The calculation leaves out thermal and zero-point expansion."]}, "run_times": {"this_property": ["HSE06 single point with band energies (72 atoms, 8 k-points, bands at 5 k-points): 65 s on 32 vCPUs (Intel Xeon).", "r²SCAN single point, 2 runs (72 atoms): 10 s (63 k-points) and 13 s (16 k-points) on 16 vCPUs.", "r²SCAN single point with band energies, 3 runs (72 atoms, 16 k-points): from 8 s (bands at 15 k-points) to 1.8 min (bands at 47 k-points) on 16 vCPUs, summing to 2.5 min.", "r²SCAN+SOC single point with band energies (72 atoms, 16 k-points, with a search for the band edges over many further k-points): 65 s on 16 vCPUs (Intel Xeon).", "Together these used 97 vCPU-minutes.", "Of these, the runs added for a study of the band edges with spin–orbit coupling (methods run: r²SCAN, r²SCAN+SOC) used 63 vCPU-minutes.", "A calculation may also rest on runs that weren't added for it."]}}